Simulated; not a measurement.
{"formula": "Ca2YGa8", "space_group": "Immm", "property": "orbital make-up of the electronic states", "method": {"name": "r²SCAN, with Löwdin's projections of the states", "program": "our DFT code", "known_error": "In our tests on 61 crystals, our DFT code and VASP agreed within 0.05 eV on a centre and 1 point on a share nine times in ten, but another choice of orbitals often changes a share by 10 to 60% of itself, and typically moves a centre by 0.1 eV, or by 0.3 for an early metal's d and 0.7 for a metal's p."}, "notes": ["Our DFT code projects the states on free atoms' orbitals, made orthogonal by Löwdin's method, and our own script averages over energy, so counts and shares are approximate.", "A shell's centre is the mean energy of the middle 80% of its filled states, over all its element's atoms, and its marks are the means around their 10% and 90% points. Its count includes its share of the bonds, so a formally empty shell has one too.", "Energies are from the Fermi level, and states are counted down to −17 eV. A shell may have gaps between its marks, so its centre is a mean and needn't be a level. Weight in a distant band can pull a mark far out, and the centre too.", "Densities of states are of both spins, and are converged to about 5%, except beside narrow peaks and in dips. Those at the Fermi level are averaged over about 0.1 eV, so beside a steep edge they take in its tail.", "The rest of the states lies in shells that aren't named, such as most elements' outer s, or in no orbital, as between the atoms. Most metals' empty p shells aren't projected on, so their neighbours' counts and shares take in part of that weight.", "The empty d shell of Ca is projected on for the shares, and not for the counts.", "The d shells of Ca and Y are wide enough to take in part of the neighbours' states, so their weight in the filled states and at the Fermi level can be too high."], "values": {"filled_shells": {"Y 4d": {"electrons_per_atom": 1.9, "centre_eV": -2.02, "lower_mark_eV": -7.0, "upper_mark_eV": -0.3}, "Ga 4s": {"electrons_per_atom": 1.0, "centre_eV": -6.95, "lower_mark_eV": -9.9, "upper_mark_eV": -2.8}, "Ga 4p": {"electrons_per_atom": 2.4, "centre_eV": -3.18, "lower_mark_eV": -8.0, "upper_mark_eV": -0.7}}, "states_at_the_fermi_level_per_eV_per_atom": 0.3, "mean_states_per_eV_per_atom_in_ranges_from_the_fermi_level": {"−1.5 to 0 eV": 0.41, "−0.3 to 0 eV": 0.3, "0 to 0.3 eV": 0.26, "0 to 1.5 eV": 0.3}, "shares_at_the_fermi_level_percent": {"Ga 4p": 49, "Y 4d": 23, "Ca 3d": 16, "Ga 4s": 9, "the rest": 3}, "states_at_the_fermi_level_per_eV_per_atom_of_its_element": {"Ca 3d": 0.26, "Y 4d": 0.76, "Ga 4s": 0.036, "Ga 4p": 0.2}}, "structure": {"cell": {"a": 4.236, "b": 4.249, "c": 25.322}, "sites": [["Ca", "4i", 0, 0, 0.1436], ["Y", "2b", 0, 0.5, 0.5], ["Ga", "4i", 0, 0, 0.3093], ["Ga", "4i", 0, 0, 0.4062], ["Ga", "4j", 0.5, 0, 0.2501], ["Ga", "4j", 0.5, 0, 0.4526]], "relaxed_in": "r²SCAN", "starting_structure": "a calculated one, made by putting other elements into a structure from the Materials Project or the Crystallography Open Database and relaxing it with the learned potential PET-OMat"}, "ground_state": {"method": "r²SCAN", "program": "our DFT code", "energy_above_hull_meV_per_atom": 4, "magnetic_order": "none"}, "notes_on_the_results": {"notes": ["Within 1.5 eV of the Fermi level the density of states, per eV and atom and averaged over about 0.1 eV, is highest (0.52) at −0.80 eV. Within 1.5 eV of the Fermi level it is lowest (0.23) at +0.60 eV."]}, "run_times": {"this_property": ["Our DFT code, r²SCAN single point with density of states, 2 runs (11 atoms, 9×9×9 k-mesh, 16×16×16 k-mesh for the density of states): 59 to 60 s each on 16 vCPUs (AMD EPYC).", "Of these, the runs added for the analysis of the shells (methods run: r²SCAN) used 16 vCPU-minutes.", "Of these, the runs added for the analysis of the Fermi level (methods run: r²SCAN) used 16 vCPU-minutes.", "A calculation may also rest on runs that weren't added for it."]}}